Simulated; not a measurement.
{"series": "on bare Ru(0001): MoCl₅ loses one Cl after another, the first as it arrives from the gas", "what_changes": "the number of ligands already lost", "about": "These values are gathered from the members' own records, and the series may have further members that aren't given here. A pair of members is compared in the methods that have both. The methods disagree on it if two put it in opposite orders, each by more than any stated margin, and it's otherwise too close to tell if one is within that margin. Signs are counted likewise. A percentage is null where the mean size is within the margin. Agreement between methods doesn't show that they're right.", "quantities": [{"quantity": "the barrier from the lowest earlier minimum on the surface to the saddle, in eV", "methods_and_checks": [{"for": ["0"], "about": "Plane-wave PAW DFT on slabs in the DFT code, with no zero-point terms. A learned potential proposed the structures, r²SCAN+rVV10 converged them, and any other method is a single point on those. This sort of step missed our check against measurements. Against 10 barriers from the gas to the dissociation of H₂, CH₄ and NH₃ on elemental metals, derived from experiments, r²SCAN+rVV10 was off by 0.34 eV on average (55% of their mean size), and too low in 9. Of 24 differences over 0.3 eV between those cases, r²SCAN+rVV10 had the right sign in 24, and was off by 0.26 eV (35%) on average. Most of the references are for a rigid face, where ours relaxes. That of H₂ on Ru is on the way in from the gas, where ours is a later saddle. No precursor was checked. RPBE has no dispersion term, so can put a state that dispersion binds, as it does a large adsorbed molecule, far too high. The methods' agreement is therefore also counted without it."}, {"for": ["1", "2"], "about": "Plane-wave PAW DFT on slabs in the DFT code, with no zero-point terms. A learned potential proposed the structures, r²SCAN+rVV10 converged them, and any other method is a single point on those. This sort of step hasn't been checked against measurements. Where 17 of our saddles' energies from the gas were set against experiments, mostly for small molecules on silicon and metals, r²SCAN+rVV10 was off by 0.38 eV on average (70% of their mean size), and too low in 16. On the same structures the error was 0.30 eV (55%) in rev-vdW-DF2, 0.28 eV (51%) in RPBE. RPBE has no dispersion term, so can put a state that dispersion binds, as it does a large adsorbed molecule, far too high. The methods' agreement is therefore also counted without it."}], "members": [{"member": "0", "note": "Its own record lists a doubt.", "r²SCAN+rVV10": 0.15, "rev-vdW-DF2": 0.15, "RPBE": 0.12}, {"member": "1", "note": "Its own record lists a doubt.", "r²SCAN+rVV10": 0.24, "rev-vdW-DF2": 0.07, "RPBE": 0.2}, {"member": "2", "note": "Its own record lists a doubt. It counts from a metastable form of the surface, which other members may not.", "r²SCAN+rVV10": 0.03, "rev-vdW-DF2": 0.03, "RPBE": 0.03}], "agreement": {"margin": 0.03, "all methods but RPBE": {"on_each_member's_sign": {"agree": 2, "disagree": 0, "too_close_to_tell": 1}, "on_each_pair's_order": {"agree": 2, "disagree": 1}}, "all methods": {"on_each_member's_sign": {"agree": 2, "disagree": 0, "too_close_to_tell": 1}, "on_each_pair's_order": {"agree": 2, "disagree": 1}}, "rev-vdW-DF2 against r²SCAN+rVV10": {"on_each_member's_sign": {"agree": 2, "disagree": 0, "too_close_to_tell": 1}, "on_each_pair's_order": {"agree": 2, "disagree": 1}, "mean_difference": -0.0567, "mean_absolute_difference_as_percent_of_the_mean_size": 40.5, "mean_absolute_difference_in_changes_between_members_as_percent_of_their_mean_size": 81.0}, "RPBE against r²SCAN+rVV10": {"on_each_member's_sign": {"agree": 2, "disagree": 0, "too_close_to_tell": 1}, "on_each_pair's_order": {"agree": 3, "disagree": 0}, "mean_difference": -0.0233, "mean_absolute_difference_as_percent_of_the_mean_size": 16.7, "mean_absolute_difference_in_changes_between_members_as_percent_of_their_mean_size": 19.0}}}, {"quantity": "the largest rise on the whole way from the reactants to the products, any desorption included, in eV", "methods_and_checks": [{"for": ["0"], "about": "Plane-wave PAW DFT on slabs in the DFT code, with no zero-point terms. A learned potential proposed the structures, r²SCAN+rVV10 converged them, and any other method is a single point on those. This sort of step missed our check against measurements. Against 10 barriers from the gas to the dissociation of H₂, CH₄ and NH₃ on elemental metals, derived from experiments, r²SCAN+rVV10 was off by 0.34 eV on average (55% of their mean size), and too low in 9. Of 24 differences over 0.3 eV between those cases, r²SCAN+rVV10 had the right sign in 24, and was off by 0.26 eV (35%) on average. Most of the references are for a rigid face, where ours relaxes. That of H₂ on Ru is on the way in from the gas, where ours is a later saddle. No precursor was checked. RPBE has no dispersion term, so can put a state that dispersion binds, as it does a large adsorbed molecule, far too high. The methods' agreement is therefore also counted without it."}, {"for": ["1", "2"], "about": "Plane-wave PAW DFT on slabs in the DFT code, with no zero-point terms. A learned potential proposed the structures, r²SCAN+rVV10 converged them, and any other method is a single point on those. This sort of step hasn't been checked against measurements. Where 17 of our saddles' energies from the gas were set against experiments, mostly for small molecules on silicon and metals, r²SCAN+rVV10 was off by 0.38 eV on average (70% of their mean size), and too low in 16. On the same structures the error was 0.30 eV (55%) in rev-vdW-DF2, 0.28 eV (51%) in RPBE. RPBE has no dispersion term, so can put a state that dispersion binds, as it does a large adsorbed molecule, far too high. The methods' agreement is therefore also counted without it."}], "members": [{"member": "0", "note": "Its own record lists a doubt.", "r²SCAN+rVV10": 0.15, "rev-vdW-DF2": 0.15, "RPBE": 0.12}, {"member": "1", "note": "Its own record lists a doubt.", "r²SCAN+rVV10": 0.24, "rev-vdW-DF2": 0.07, "RPBE": 0.2}, {"member": "2", "note": "Its own record lists a doubt. It counts from a metastable form of the surface, which other members may not.", "r²SCAN+rVV10": 0.03, "rev-vdW-DF2": 0.03, "RPBE": 0.03}], "agreement": {"margin": 0.03, "all methods but RPBE": {"on_each_member's_sign": {"agree": 2, "disagree": 0, "too_close_to_tell": 1}, "on_each_pair's_order": {"agree": 2, "disagree": 1}}, "all methods": {"on_each_member's_sign": {"agree": 2, "disagree": 0, "too_close_to_tell": 1}, "on_each_pair's_order": {"agree": 2, "disagree": 1}}, "rev-vdW-DF2 against r²SCAN+rVV10": {"on_each_member's_sign": {"agree": 2, "disagree": 0, "too_close_to_tell": 1}, "on_each_pair's_order": {"agree": 2, "disagree": 1}, "mean_difference": -0.0567, "mean_absolute_difference_as_percent_of_the_mean_size": 40.5, "mean_absolute_difference_in_changes_between_members_as_percent_of_their_mean_size": 81.0}, "RPBE against r²SCAN+rVV10": {"on_each_member's_sign": {"agree": 2, "disagree": 0, "too_close_to_tell": 1}, "on_each_pair's_order": {"agree": 3, "disagree": 0}, "mean_difference": -0.0233, "mean_absolute_difference_as_percent_of_the_mean_size": 16.7, "mean_absolute_difference_in_changes_between_members_as_percent_of_their_mean_size": 19.0}}}, {"quantity": "the reaction energy, in eV", "methods_and_checks": [{"for": ["0"], "about": "Plane-wave PAW DFT on slabs in the DFT code, with no zero-point terms. A learned potential proposed the structures, r²SCAN+rVV10 converged them, and any other method is a single point on those. This sort of step missed our check against measurements. Against 10 barriers from the gas to the dissociation of H₂, CH₄ and NH₃ on elemental metals, derived from experiments, r²SCAN+rVV10 was off by 0.34 eV on average (55% of their mean size), and too low in 9. Of 24 differences over 0.3 eV between those cases, r²SCAN+rVV10 had the right sign in 24, and was off by 0.26 eV (35%) on average. Most of the references are for a rigid face, where ours relaxes. That of H₂ on Ru is on the way in from the gas, where ours is a later saddle. No precursor was checked. RPBE has no dispersion term, so can put a state that dispersion binds, as it does a large adsorbed molecule, far too high. The methods' agreement is therefore also counted without it."}, {"for": ["1", "2"], "about": "Plane-wave PAW DFT on slabs in the DFT code, with no zero-point terms. A learned potential proposed the structures, r²SCAN+rVV10 converged them, and any other method is a single point on those. This sort of step hasn't been checked against measurements. Where 17 of our saddles' energies from the gas were set against experiments, mostly for small molecules on silicon and metals, r²SCAN+rVV10 was off by 0.38 eV on average (70% of their mean size), and too low in 16. On the same structures the error was 0.30 eV (55%) in rev-vdW-DF2, 0.28 eV (51%) in RPBE. RPBE has no dispersion term, so can put a state that dispersion binds, as it does a large adsorbed molecule, far too high. The methods' agreement is therefore also counted without it."}], "members": [{"member": "0", "note": "Its own record lists a doubt.", "r²SCAN+rVV10": -6.79, "rev-vdW-DF2": -5.9, "RPBE": -3.45}, {"member": "1", "note": "Its own record lists a doubt.", "r²SCAN+rVV10": -0.06, "rev-vdW-DF2": -0.26, "RPBE": -0.14}, {"member": "2", "note": "Its own record lists a doubt. It counts from a metastable form of the surface, which other members may not.", "r²SCAN+rVV10": -0.9, "rev-vdW-DF2": -0.82, "RPBE": -0.82}], "agreement": {"margin": 0.03, "all methods but RPBE": {"on_each_member's_sign": {"agree": 3, "disagree": 0}, "on_each_pair's_order": {"agree": 3, "disagree": 0}}, "all methods": {"on_each_member's_sign": {"agree": 3, "disagree": 0}, "on_each_pair's_order": {"agree": 3, "disagree": 0}}, "rev-vdW-DF2 against r²SCAN+rVV10": {"on_each_member's_sign": {"agree": 3, "disagree": 0}, "on_each_pair's_order": {"agree": 3, "disagree": 0}, "mean_difference": 0.257, "mean_absolute_difference_as_percent_of_the_mean_size": 15.1, "mean_absolute_difference_in_changes_between_members_as_percent_of_their_mean_size": 16.2}, "RPBE against r²SCAN+rVV10": {"on_each_member's_sign": {"agree": 3, "disagree": 0}, "on_each_pair's_order": {"agree": 3, "disagree": 0}, "mean_difference": 1.11, "mean_absolute_difference_as_percent_of_the_mean_size": 45.2, "mean_absolute_difference_in_changes_between_members_as_percent_of_their_mean_size": 50.8}}}]}